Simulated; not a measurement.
{"formula": "Ba3Sb2(PO4)4", "space_group": "C2/c", "property": "effective masses", "method": {"name": "r²SCAN without spin–orbit coupling or phonons, as the bare bands' conductivity masses, averaged over each edge's carriers at 300 K", "program": "The DFT code and BoltzTraP2 26.3.1"}, "notes": ["A carrier's mass is the harmonic mean over directions.", "The distance to the next band is the least at one k-point, among the states within 0.1 eV of the edge.", "A density-of-states mass gives the effective density of states at 300 K, and can lie under the conductivity mass where a band isn't parabolic.", "Spin–orbit coupling on its heavy atoms can change the masses markedly.", "Coordinates of k are in the reciprocal axes of the conventional cell.", "The remaining notes are on the crystal's structure and ground state.", "The gap in r²SCAN is typically 20 to 30% too narrow, by our tests."], "caution": "Some of these results are doubtful; see the notes after them.", "structure": {"cell": {"a": 20.6, "b": 8.521, "c": 8.96, "beta": 108.05}, "sites": [["Ba", "4e", 0, 0.039, 0.25], ["Ba", "8f", 0.2163, 0.0669, 0.7736], ["Sb", "8f", 0.0853, 0.4603, 0.6968], ["P", "8f", 0.1171, 0.2065, 0.0091], ["P", "8f", 0.144, 0.3073, 0.4483], ["O", "8f", 0.0667, 0.3076, 0.3778], ["O", "8f", 0.08, 0.0707, 0.0585], ["O", "8f", 0.0856, 0.3669, 0.0397], ["O", "8f", 0.1028, 0.2034, 0.8282], ["O", "8f", 0.163, 0.3615, 0.6255], ["O", "8f", 0.169, 0.4443, 0.359], ["O", "8f", 0.1807, 0.1559, 0.446], ["O", "8f", 0.1938, 0.2018, 0.0918]], "relaxed_in": "r²SCAN", "starting_structure": "a calculated one from the Open Quantum Materials Database"}, "values": {"electron_mass_mₑ": 9.1, "electron_masses_by_direction_mₑ": {"at 2° from c": 3.7, "along b": 29, "at 2° from the normal to the bc plane": 38}, "electron_density_of_states_mass_mₑ": 10, "effective_density_of_conduction_states_at_300_K_per_cm3": 8.3e+20, "conduction_bottom_at": "near k = (0.47, 0, −0.35)", "distance_to_the_next_conduction_band_eV": 0.0, "hole_mass_mₑ": 4.0, "hole_masses_by_direction_mₑ": {"at 14° from c": 2.4, "at 14° from the normal to the bc plane": 4.1, "along b": 10}, "hole_density_of_states_mass_mₑ": 3.5, "effective_density_of_valence_states_at_300_K_per_cm3": 1.7e+20, "valence_top_at": "Γ", "distance_to_the_next_valence_band_eV": 0.15}, "ground_state": {"method": "r²SCAN", "program": "dft", "energy_above_hull_meV_per_atom": 0, "magnetic_order": "none"}, "notes_on_the_results": {"notes": ["A check of the slopes at some points suggests that the interpolation makes the electrons about 11% too heavy."], "on_the_method": {"known_error": "We have no test on bands as narrow as its electrons' and holes', whose masses depend strongly on the functional, and whose real carriers often hop as small polarons."}}, "run_times": {"this_property": ["r²SCAN single point with band energies, 7 runs (50 atoms, 15 k-points): from 5 s (bands at 1 k-point) to 96 s (bands at 183 k-points) on 16 vCPUs (AMD EPYC), summing to 6.4 min.", "BoltzTraP2, band interpolation and Boltzmann transport (50 atoms, 12 bands, 492 irreducible k-points): 14 s on 4 vCPUs (AMD EPYC).", "Together these used 1.7 vCPU-hours."]}}